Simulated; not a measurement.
{"formula": "Cd12Ge17B8O58", "space_group": "P-4", "property": "relaxed structure and ground state", "method": {"name": "SCAN", "program": "VASP 6.6.1", "in_general": "The crystal is relaxed with density functional theory in VASP, a plane-wave PAW code, using SCAN, a meta-GGA functional, with spin. DFT starts from a learned potential's guess (PET-MAD or PET-OMat) where that lies near the starting structure, and from the starting structure too where the guess goes far. A few collinear magnetic orders are tried wherever a moment survives, and the relaxation keeps the starting symmetry unless such an order lowers it. All this is at 0 K, for perfectly ordered crystals, without zero-point energy, spin–orbit coupling, a Hubbard U or long-range dispersion forces. VASP gives the energies, forces and stresses, and our own optimiser moves the atoms and the cell, with the stress corrected for the finite cutoff."}, "structure": {"cell": {"a": 14.959, "c": 4.708}, "sites": [["Cd", "4h", 0.0107, 0.3241, 0.4867], ["Cd", "4h", 0.1068, 0.8537, 0.4889], ["Cd", "4h", 0.2458, 0.639, 0.4983], ["Ge", "1a", 0, 0, 0], ["Ge", "4h", 0.1041, 0.5142, 1.0003], ["Ge", "4h", 0.1915, 0.2835, 0.0001], ["Ge", "4h", 0.2166, 0.4231, 0.4984], ["Ge", "4h", 0.3553, 0.4632, 0.9927], ["B", "4h", 0.0272, 0.185, 0.9608], ["B", "4h", 0.1185, 0.7083, 0.9741], ["O", "2g", 0, 0.5, 0.1791], ["O", "4h", 0.0222, 0.0953, 0.7979], ["O", "4h", 0.0343, 0.1785, 0.2558], ["O", "4h", 0.0509, 0.7672, 0.8481], ["O", "4h", 0.1014, 0.6188, 0.8306], ["O", "4h", 0.1063, 0.2281, 0.8137], ["O", "4h", 0.1126, 0.4329, 0.7309], ["O", "4h", 0.1215, 0.7071, 0.2732], ["O", "4h", 0.1424, 0.3497, 0.267], ["O", "4h", 0.1862, 0.5205, 0.2684], ["O", "4h", 0.2053, 0.738, 0.8354], ["O", "4h", 0.2571, 0.3292, 0.7268], ["O", "4h", 0.2811, 0.5039, 0.7279], ["O", "4h", 0.3126, 0.394, 0.262], ["O", "4h", 0.3994, 0.5585, 0.1661]], "relaxed_in": "SCAN", "starting_structure": "a measured one from the Crystallography Open Database", "before_relaxation": {"space_group": "P-4", "cell": {"a": 14.928, "c": 4.697}, "sites": [["Cd", "4h", 0.0108, 0.3253, 0.4838], ["Cd", "4h", 0.1064, 0.8537, 0.4898], ["Cd", "4h", 0.2461, 0.6383, 0.4972], ["Ge", "1a", 0, 0, 0], ["Ge", "4h", 0.1045, 0.5136, 0.9999], ["Ge", "4h", 0.192, 0.2827, 0.0009], ["Ge", "4h", 0.2168, 0.4223, 0.4981], ["Ge", "4h", 0.3553, 0.4624, 0.9927], ["B", "4h", 0.0276, 0.1849, 0.9626], ["B", "4h", 0.118, 0.7074, 0.9736], ["O", "2g", 0, 0.5, 0.1767], ["O", "4h", 0.0213, 0.0948, 0.7983], ["O", "4h", 0.0342, 0.1784, 0.2575], ["O", "4h", 0.0495, 0.7655, 0.8474], ["O", "4h", 0.1024, 0.6172, 0.8295], ["O", "4h", 0.1074, 0.2267, 0.8151], ["O", "4h", 0.1132, 0.4326, 0.7297], ["O", "4h", 0.1213, 0.706, 0.2741], ["O", "4h", 0.1432, 0.3491, 0.2665], ["O", "4h", 0.1862, 0.5193, 0.2697], ["O", "4h", 0.2052, 0.7373, 0.8346], ["O", "4h", 0.257, 0.3288, 0.7271], ["O", "4h", 0.2814, 0.5031, 0.7265], ["O", "4h", 0.3128, 0.394, 0.2634], ["O", "4h", 0.3988, 0.5584, 0.1622]]}}, "values": {"volume_Å3_per_atom": 11.09, "density_g_per_cm3": 5.67, "formation_energy_eV_per_atom": -1.872, "band_gap_eV": 2.53, "least_direct_gap_eV": 2.72, "magnetic_order": "none"}, "measured": ["The calculation began from the structure of COD 4326212 (Xu et al., Inorganic Chemistry, 2011, doi:10.1021/ic2008254)."], "notes_on_the_results": {"notes": ["Relaxed Cd₁₂Ge₁₇B₈O₅₈: space group P-4, 95 atoms in the primitive cell, 11.09 Å³ per atom, 5.67 g/cm³", "Neighbours: Cd1 and Cd3 have 7 O at 2.25 to 2.68 Å [1 more O at 3.01 to 3.03 Å]. Cd2 has 8 O at 2.29 to 2.80 Å. Ge1, Ge2, Ge3 and Ge5 have 4 O at 1.75 to 1.78 Å [GeO₄ tetrahedron, angles 103 to 123°]. Ge4 has 6 O at 1.87 to 1.91 Å [GeO₆ octahedron, angles 84 to 96°]. B1 and B2 have 4 O at 1.40 to 1.55 Å. O1 and O15 have 2 Ge at 1.77 to 1.78 Å (124 to 126° apart). O2, O5 and O6 have 1 B at 1.52 to 1.55 Å, 1 Ge at 1.75 to 1.76 Å (B–O–Ge 117 to 125°) and 2 Cd at 2.30 to 2.68 Å. O3 and O8 have 1 B at 1.40 to 1.41 Å and 3 Cd at 2.27 to 2.46 Å. O4 has 2 B at 1.47 Å (134° apart) and 2 Cd at 2.29 and 2.37 Å. O7, O9, O10, O12 and O13 have 2 Ge at 1.76 to 1.91 Å (119 to 123° apart) and 1 Cd at 2.26 to 2.51 Å. O11 has 1 B at 1.52 Å, 1 Ge at 1.76 Å (B–O–Ge 124°) and 2 Cd at 2.25 and 2.80 Å. O14 has 2 Ge at 1.76 and 1.87 Å (125° apart) and 1 Cd at 2.59 Å. The shortest Cd–B distance is 3.00 Å, Ge–Ge 3.14 Å, Cd–Cd 3.19 Å and Cd–Ge 3.26 Å.", "Formation energy: −1.872 eV per atom, from hcp Cd (space group P6_3/mmc), Ge (space group Fd-3m), α-rhombohedral B (space group R-3m) and O₂ molecules.", "Magnetism: no moments survive from a start with parallel spins.", "Band gap (SCAN): 2.53 eV, indirect, from Z to Γ. The least direct gap is 2.72 eV, at Γ."]}, "run_times": {"this_calculation": ["The learned potential PET-MAD, first guess at the structure, which DFT may not use (95 atoms): 30 s on 4 vCPUs (Intel Xeon).", "VASP, SCAN single point, 2 runs (95 atoms): 63 min (4 k-points, spin-polarised, light settings) and 73 min (20 k-points) on 16 vCPUs (AMD EPYC).", "The learned potential PET-OMat, finite-difference Hessian to precondition DFT's relaxation (95 atoms): 33 s on 4 vCPUs (Intel Xeon).", "VASP, SCAN relaxation (95 atoms, 4 k-points, 4 steps): 2.0 h on 32 vCPUs (AMD EPYC).", "VASP, SCAN single point with band energies, unfinished (95 atoms, 12 k-points): 6.0 h on 16 vCPUs (AMD EPYC).", "VASP, SCAN single point with band energies (95 atoms, 20 k-points, bands at 91 k-points): 3.9 h on 32 vCPUs (AMD EPYC).", "Together these used 320 vCPU-hours."]}}